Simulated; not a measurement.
{"material": "amorphous Al₄₁Si₃₅La₂₄ oxynitride with 34% N", "family": "silicate, aluminate and oxynitride glasses", "design": {"Al": 41, "Mg": 0, "Sr": 0, "La": 24, "Y": 0, "Sc": 0, "Ta": 0, "Ti": 0, "nitrogen": 34}, "nominal_atomic_percent": {"Al": 16.86, "Si": 14.39, "La": 9.87, "O": 38.86, "N": 20.02}, "method": "A learned potential (a NEP fitted to r²SCAN) cooled 16 melts of about 400 atoms from 3652 K at 7 K/ps in LAMMPS. Anions were kept from pairing in the melts, and any percentage of N in the name is of the anions. The densities and neighbours are the potential's, at 300 K, over the 16 that stayed amorphous. The mean coordination counts the anions around a cation, which lie within 2.4 Å of Al, 3.2 Å of La and 2.1 Å of Si, or 0.1 Å more for nitrogen. The neighbours are counted in the same way. The rest are means over small cells, which the potential quenched faster. r²SCAN in the DFT code relaxed the atoms without spin, in a cell whose volume the potential had set, and HSE06 was run on the result. A gap lies between a cell's highest filled and lowest empty levels at Γ, so tail and defect states count. The formation energy is from the elements' crystals and O₂ and N₂ molecules, with no correction. The quench is many orders of magnitude faster than any real melt's, and the glass has no hydrogen or pores, so a deposited film may be denser or lighter. This composition may crystallise, unmix or lose nitrogen when it is really melted.", "check_against_measurements": {"summary": "This method's density was compared with 56 measurements on bulk silicate, aluminate and oxynitride glasses, of which 23 were new after the potential's last refit. It was 4% low on average and 11% low at worst, in the only glass with Ta, and a change between two glasses was off by 3.7% (root mean square). Only one glass had Ti, and every one with nitrogen also had Mg, Sr, Sc, Y or La. The number density is the same quantity over the known mean mass, so it has the same errors. No deposited film was compared, and nor was any gap, formation energy or coordination number.", "properties": {"density": {"bar": "met", "least_change_taken_as_resolved": "8%"}, "number density": {"bar": "met", "least_change_taken_as_resolved": "8%"}}}, "density_g_per_cm3": {"mean": 3.958, "standard_error": 0.009}, "atoms_per_nm3": {"mean": 76.089, "standard_error": 0.155}, "mean_coordination": {"mean": 4.835, "standard_error": 0.009}, "formation_energy_ev_per_atom": {"mean": -2.533, "standard_error": 0.01}, "r2scan_gap_ev": {"mean": 2.882, "standard_error": 0.109}, "hse06_gap_ev": {"mean": 3.989, "standard_error": 0.102}, "each_glass_density_g_per_cm3": [3.932, 3.964, 3.95, 3.979, 4.031, 3.93, 3.904, 3.994, 3.948, 3.985, 3.964, 3.974, 3.961, 3.96, 3.889, 3.968], "neighbours": {"Al": {"O": {"number": 2.708, "distance_angstrom": 1.809}, "N": {"number": 1.45, "distance_angstrom": 1.885}}, "La": {"O": {"number": 5.16, "distance_angstrom": 2.595}, "N": {"number": 2.051, "distance_angstrom": 2.719}}, "Si": {"O": {"number": 1.876, "distance_angstrom": 1.658}, "N": {"number": 2.123, "distance_angstrom": 1.726}}}, "small_cells": {"asked": 6, "relaxed": 6, "with_hse06": 6, "whose_relaxation_ended_early": 0, "with_crystalline_order": 0}, "run_times": ["a learned potential's quench at 7 K/ps in LAMMPS, 4 melts to a run, 4 runs (399 to 401 atoms): 3,296 to 3,899 s each on 4 vCPUs (AMD EPYC, Intel Xeon).", "a learned potential's quench of 6 small cells in LAMMPS (80 atoms): 234 s on 4 vCPUs (AMD EPYC).", "r²SCAN relaxation, 6 runs (78 to 80 atoms): 48 to 81 s each on 16 vCPUs (AMD EPYC, Intel Xeon).", "r²SCAN single point, 6 runs (78 to 80 atoms): 6 to 11 s each on 16 vCPUs (AMD EPYC, Intel Xeon).", "HSE06 single point, 6 runs (78 to 80 atoms): 14 to 23 s each on 16 vCPUs (AMD EPYC)."]}